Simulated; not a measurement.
{"formula": "C14H12N2O6", "space_group": "P2_1/c", "property": "Bader charges", "method": {"name": "r²SCAN+rVV10, with Bader's analysis of the density", "program": "our DFT code", "known_error": "In our tests on over 100 crystals, our DFT code's and VASP's mean charges of an element differed by 0.01 e in the median, and by about 0.3 e at most, in perchlorates, where our DFT code's match a calculation with all the electrons."}, "notes": ["Sites are numbered by element in the order of the structure's list, and are given only where an element's atoms differ by 0.05 e or more.", "A Bader charge is not an oxidation state: in a salt it's usually smaller, and in an alloy it also counts how the atoms share the space.", "Our own script averages the atoms' charges, and gives any maximum of the density on a bond between two like atoms of a non-metal or metalloid to those atoms.", "The remaining notes are on the crystal's structure and ground state.", "In a crystal of molecules, the gap in r²SCAN+rVV10 was typically 35 to 45% narrower than by G₀W₀ in our tests."], "structure": {"cell": {"a": 9.017, "b": 7.024, "c": 12.988, "beta": 129.49}, "sites": [["C", "4e", 0.001, 0.0357, 0.1984], ["C", "4e", 0.029, 0.2086, 0.9469], ["C", "4e", 0.1129, 0.0865, 0.9111], ["C", "4e", 0.167, 0.7044, 0.6245], ["C", "4e", 0.1981, 0.0364, 0.2719], ["C", "4e", 0.2791, 0.5817, 0.7336], ["C", "4e", 0.3951, 0.527, 0.4534], ["H", "4e", 0.0625, 0.6299, 0.2734], ["H", "4e", 0.1216, 0.1982, 0.5319], ["H", "4e", 0.2346, 0.7047, 0.0975], ["H", "4e", 0.2894, 0.1273, 0.3582], ["H", "4e", 0.3344, 0.5041, 0.3499], ["H", "4e", 0.3766, 0.676, 0.4681], ["O", "4e", 0.3054, 0.0957, 0.9873], ["O", "4e", 0.4162, 0.5079, 0.0832], ["O", "4e", 0.4488, 0.1494, 0.74], ["N", "4e", 0.4842, 0.5741, 0.8082]], "relaxed_in": "r²SCAN+rVV10", "starting_structure": "a measured one from the Crystallography Open Database"}, "values": {"mean_charges_e": {"C": 0.18, "H": 0.1, "O": -0.72, "N": 0.33}, "charges_of_unlike_sites_e": {"C1": -0.01, "C2": 0.0, "C3": 0.53, "C4": -0.01, "C5": 0.02, "C6": 0.25, "C7": 0.47, "H1": 0.08, "H2": 0.12, "H3": 0.14, "H4": 0.13, "H5": 0.06, "H6": 0.07, "O1": -1.15, "O2": -0.51, "O3": -0.51}, "mean_basin_volumes_Å3": {"C": 9.8, "H": 5.8, "O": 14.7, "N": 7.1}}, "ground_state": {"method": "r²SCAN+rVV10", "program": "our DFT code", "energy_above_hull_meV_per_atom": 428, "magnetic_order": "none"}, "notes_on_the_results": {"notes": ["The basins leave out 3% of the cell, where the density is under 0.001 electrons per bohr³.", "The remaining notes are on the crystal's structure and ground state.", "Its volume ends 8% smaller than in the measured structure from which it began. The calculation leaves out thermal and zero-point expansion."]}, "run_times": {"this_property": ["Our DFT code, r²SCAN+rVV10 single point with Bader charges (68 atoms, 72 k-points): 53 s on 16 vCPUs (Intel Xeon)."]}}